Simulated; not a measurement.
{"formula": "MoFeAl2", "space_group": "P4/mmm", "property": "magnetic ordering temperature, exchange couplings and magnons", "method": {"name": "r²SCAN linear response, with a classical Monte Carlo", "program": "The DFT code and UppASD 6.0.2"}, "notes": ["The spins are turned slightly, with all the electrons free to relax, and the energy is mapped on E = −Σ J e·e over pairs of unit vectors, so a positive J favours parallel spins.", "The model leaves out anisotropy, which can hold a collinear order against a small gain.", "The Curie–Weiss temperature is much rougher than an ordering temperature, and can have the wrong sign where couplings compete.", "A coupling's neighbours are the number of such pairs that an atom of its first site has, on average.", "The remaining notes are on the crystal's structure and ground state.", "r²SCAN puts the magnetic metals Cr, Fe and Co too low in energy beside many of their compounds, so one that has been made can seem unstable, most of all where that element is among its competing phases.", "r²SCAN can give a metal moments that are too large, or that the real one lacks, and can choose the wrong order."], "caution": "Some of these results are doubtful; see the notes after them.", "structure": {"cell": {"a": 2.725, "c": 7.495}, "sites": [["Mo", "1a", 0, 0, 0], ["Fe", "1b", 0, 0, 0.5], ["Al", "2h", 0.5, 0.5, 0.273]], "relaxed_in": "r²SCAN", "starting_structure": "a calculated one from the Alexandria database"}, "values": {"neel_temperature_K": null, "mean_field_temperature_K": null, "curie_weiss_temperature_K": 3110, "model_keeps_the_order": false, "magnon_bandwidth_meV": null, "mean_spins_with_what_they_induce_μB": {"Fe": 2.4}, "chief_couplings": [{"pair": "Fe–Fe", "distance_Å": 2.73, "neighbours": 4, "spins": "opposed", "J_meV": 49.9}, {"pair": "Fe–Fe", "distance_Å": 3.85, "neighbours": 4, "spins": "parallel", "J_meV": 53.4}, {"pair": "Fe–Fe", "distance_Å": 5.45, "neighbours": 4, "spins": "parallel", "J_meV": 15.8}, {"pair": "Fe–Fe", "distance_Å": 6.09, "neighbours": 8, "spins": "opposed", "J_meV": 14.8}, {"pair": "Fe–Fe", "distance_Å": 7.49, "neighbours": 2, "spins": "parallel", "J_meV": 5.5}, {"pair": "Fe–Fe", "distance_Å": 8.18, "neighbours": 4, "spins": "opposed", "J_meV": 6.7}, {"pair": "Fe–Fe", "distance_Å": 8.62, "neighbours": 8, "spins": "parallel", "J_meV": 5.4}, {"pair": "Fe–Fe", "distance_Å": 9.27, "neighbours": 8, "spins": "parallel", "J_meV": 3.6}]}, "ground_state": {"method": "r²SCAN", "program": "dft", "energy_above_hull_meV_per_atom": 135, "magnetic_order": "antiferromagnetic"}, "notes_on_the_results": {"notes": ["With all its spins parallel, the crystal lies 38 meV per spin above this order in r²SCAN, which is far more than in the model. So its spins don't follow the model, and none of these values can be relied on.", "In this calculation it is a metal. The moment on Mo (0.44 μB) counts as induced, and not as a spin. Induced moments are by Hirshfeld's partitioning.", "All of one atom's couplings add up to: Fe +67.2 meV. In such a sum each counts as positive where it favours this order. The model fades them out between 12 and 24 Å, and each sum is of the faded ones, though the chief couplings are given whole. Couplings that aren't listed change these sums markedly. In the model, parallel spins lie 368 meV per spin below this order, with the structure held.", "Cooled in UppASD, the model ends in another collinear order, 370 meV per spin below this order. That gain is 91.6% of the cooled state's energy. In that state the Fe–Fe pairs at 2.73 Å that are opposed in this order have a mean cosine of +1.00, and the Fe–Fe pairs at 6.09 Å that are opposed in this order have a mean cosine of +1.00.", "In a classical Monte Carlo (UppASD) the cooled state orders at 2720 K, against 3110 K in mean field. Since that state isn't the collinear order that was calculated, neither of its temperatures is given as a value. Couplings from small turns may not hold so far from the calculated order, so they suggest only that turning some spins would lower it. In one direction its order has next to no stiffness, since its layers or chains are hardly coupled or since couplings cancel, and a lone layer or chain of such spins never quite orders. So the Monte Carlo's figure is only an estimate: the temperature at which the order spreads across the finite sample that was simulated, or across one of its layers. Whether and where the real crystal orders would depend on its anisotropy and on quantum fluctuations, which are left out.", "The response is on a k-mesh of 1,183 points, with a smearing of 0.1 eV.", "A metal's distant couplings converge slowly. In our test on 142 metals of up to 16 atoms, by the force theorem, a k-mesh 1.5 times as fine, with the couplings faded out by 36 Å, changed the mean-field temperature by a median 1%. It changed those stiffnesses and magnon speeds that we would give as values by a median 3%, and one in ten by over 14%, and it reversed the order's stability against small turns in 9 of the metals."]}, "run_times": {"this_property": ["r²SCAN single point (8 atoms, 128 k-points, spin-polarised, light settings): 6 s on 4 vCPUs (Intel Xeon).", "r²SCAN single point with exchange couplings (8 atoms, 1,183 k-points, spin-polarised): 6.6 min on 4 vCPUs (Intel Xeon).", "UppASD, classical Heisenberg Monte Carlo temperature scan with the model's ground state (2 spins and 1,030 couplings per cell, supercells of some thousands of spins): 15 min on 2 vCPUs (Intel Xeon).", "Together these used 56 vCPU-minutes."]}}